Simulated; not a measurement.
{"formula": "BiMnSn2Se5", "space_group": "Cmc2_1", "property": "Mössbauer parameters", "of": {"nucleus": "119Sn"}, "method": {"name": "r²SCAN+rVV10", "program": "dft", "known_error": "In our tests its isomer shifts missed 27 measured ones by 0.12 mm/s on average, and its splittings were typically a quarter off, and too large for tin(II)."}, "notes": ["The parameters are for atoms at rest. Velocities are for the γ ray of 23.87 keV. The splitting has the sign of eQVzz, for the excited level's tabulated quadrupole moment Q of −132 mb (Stone, IAEA, INDC(NDS)-0833, 2021). A site's number counts its element's sites in the structure's order.", "The hyperfine field rests on the calculated magnetic order, leaves out its orbital and dipolar parts, and isn't given as a value. At Sb in Pd₂MnSb it was 15% too large (Phys. Rev. C 13, OSTI 7362589).", "The isomer shift is against CaSnO₃ or SnO₂, from the density at the nucleus by a straight line that is fitted to the measured shifts of 27 sites. How well it ranks similar crystals hasn't been tested.", "Spin–orbit coupling is left out, which can move the gradients at and beside Bi and Sn. In our tests it moved some heavy elements' by next to nothing, and Bi's in Bi₂Se₃ by over half.", "The gradients are those of the magnetic state, whose order, uneven filling of the orbitals or slight distortion can give a site a gradient or an asymmetry that the structure's symmetry forbids.", "The remaining notes are on the crystal's structure and ground state.", "Without a U, r²SCAN+rVV10 can turn an insulating sulfide or selenide with moments into a metal, as r²SCAN did GaV₄S₈ in our tests, though most such metals had no gap in HSE06 either.", "r²SCAN+rVV10 can give a metal moments that are too large, or that the real one lacks, and can choose the wrong order."], "values": {"sites": {"Sn1": {"isomer_shift_mm_per_s": 3.38, "quadrupole_splitting_mm_per_s": 0.64, "Vzz_1e21_V_per_m2": -7.07, "asymmetry": 0.76, "Vzz_axis": "at 53° to its shortest bond (to Se)", "contact_hyperfine_field_T": null}, "Sn2": {"isomer_shift_mm_per_s": 3.12, "quadrupole_splitting_mm_per_s": 1.12, "Vzz_1e21_V_per_m2": -13.5, "asymmetry": 0.1, "Vzz_axis": "at 32° to its shortest bond (to Se)", "contact_hyperfine_field_T": null}}, "mean_isomer_shift_mm_per_s": 3.25}, "structure": {"cell": {"a": 4.079, "b": 18.445, "c": 12.831}, "sites": [["Bi", "4a", 0, 0.2032, 0], ["Mn", "4a", 0, 0.431, 0.3331], ["Sn", "4a", 0, 0.09, 0.3092], ["Sn", "4a", 0, 0.1434, 0.6547], ["Se", "4a", 0, 0.0321, 0.9369], ["Se", "4a", 0, 0.2895, 0.659], ["Se", "4a", 0, 0.2987, 0.3356], ["Se", "4a", 0, 0.354, 0.0029], ["Se", "4a", 0, 0.4764, 0.6967]], "relaxed_in": "r²SCAN+rVV10", "starting_structure": "a calculated one from the Alexandria database"}, "ground_state": {"method": "r²SCAN+rVV10", "program": "dft", "energy_above_hull_meV_per_atom": 101, "magnetic_order": "ferromagnetic"}, "notes_on_the_results": {"notes": ["At Sn1 the calculation gives a contact hyperfine field of −38.9 T, counted as positive along the crystal's net spin moment.", "At Sn2 the calculation gives a contact hyperfine field of +4.8 T, counted as positive along the crystal's net spin moment.", "By Löwdin's projections, Sn1's valence shell holds 1.82 s and 1.79 p electrons, of which the p orbital along the axis of Vzz holds 0.67 electrons, and the two across it 0.56 each on average; Sn2's valence shell holds 1.78 s and 1.93 p electrons, of which the p orbital along the axis of Vzz holds 0.76 electrons, and the two across it 0.59 each on average. These counts move charge from anions to cations, so they compare only between sites with like neighbours, and to about 0.03 electron. In our tests an imbalance of under 0.2 electron followed the gradient poorly. In a few test crystals an s electron was worth about +3.6 mm/s of shift, and a p electron −0.4."]}, "run_times": {"this_property": ["r²SCAN+rVV10 single point with electric field gradients, 2 runs (18 atoms, spin-polarised): 3.3 min (180 k-points) and 4.5 min (432 k-points) on 16 vCPUs (AMD EPYC).", "r²SCAN+rVV10 single point (18 atoms, 180 k-points, spin-polarised): 3.2 min on 16 vCPUs (AMD EPYC).", "Together these used 2.9 vCPU-hours."]}}